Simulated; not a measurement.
{"formula": "Sr3CaMn2O5S2", "space_group": "I-4m2", "property": "band gap and magnetic moments under pressure", "method": {"name": "r²SCAN, from cells of slightly less and more volume with the shape and atoms relaxed, at 0 K", "program": "dft", "known_error": "In our tests of r²SCAN on nine mostly stiff crystals without moments, the gap's dE/d ln V was on average 1.0 eV from the measured one and its dE/dP 7 meV per GPa, though a soft crystal's error per GPa can be many times that, and those tests say nothing of a magnet's slopes."}, "notes": ["The remaining notes are on the crystal's structure and ground state.", "r²SCAN can choose the wrong magnetic order, or give one to a crystal that really has none."], "caution": "Some of these results are doubtful; see the notes after them.", "structure": {"cell": {"a": 3.836, "c": 29.245}, "sites": [["Sr", "2a", 0, 0, 0], ["Sr", "4e", 0, 0, 0.1315], ["Ca", "2c", 0, 0.5, 0.25], ["Mn", "4e", 0, 0, 0.4326], ["O", "2b", 0, 0, 0.5], ["O", "4f", 0, 0.5, 0.0751], ["O", "4f", 0, 0.5, 0.575], ["S", "4e", 0, 0, 0.3148]], "relaxed_in": "r²SCAN", "starting_structure": "a calculated one from the Alexandria database"}, "values": {"gap_slope_with_pressure_meV_per_GPa": 10.1, "gap_slope_with_log_volume_eV": -0.93, "least_direct_gap_slope_with_log_volume_eV": -0.5, "log_moment_slope_with_log_volume": 0.21, "hydrostatic_bulk_modulus_GPa": 92.2}, "ground_state": {"method": "r²SCAN", "program": "dft", "energy_above_hull_meV_per_atom": 92, "band_gap_eV": 1.05, "magnetic_order": "antiferromagnetic"}, "notes_on_the_results": {"notes": ["With 2% less and more volume (steps of 0.02 in ln V), and the shape and atoms relaxed, in the same magnetic order, the pressure changes by +1.92 and −1.77 GPa, which is a bulk modulus of 92.2 GPa. Each 1% of volume changes a by 0.26% and c by 0.49%.", "The r²SCAN gap changes by +18 meV when squeezed and by −19 meV when stretched, so dE/d ln V is −0.93 eV and dE/dP is 10.1 meV per GPa.", "The least direct gap changes by +9 meV when squeezed and by −11 meV when stretched, so its dE/d ln V is −0.50 eV and its dE/dP is 5.4 meV per GPa.", "The integral of the spin density's size, which is 0.58 μB per atom, changes by −0.43% when squeezed and by +0.42% when stretched, so d ln m/d ln V is 0.21.", "A slope of under 1 eV in the volume is within the method's error, so even its sign is unsure.", "The remaining notes are on the crystal's structure and ground state.", "Against the structure on which the magnetic orders were first compared, the lowest one's relaxation strains the crystal by up to 2.5%.", "Without a U, the gap in r²SCAN of a compound with moments on an open d shell can be several times too narrow."]}, "run_times": {"this_property": ["r²SCAN relaxation in a fixed cell, 6 runs (26 atoms, 96 k-points, spin-polarised): from 40 s (3 steps) to 2.8 min (4 steps) on 16 vCPUs, summing to 7.7 min.", "r²SCAN single point with band energies, 3 runs (26 atoms, 96 k-points, spin-polarised): from 43 s (bands at 37 k-points) to 1.7 min (bands at 28 k-points) on 16 vCPUs, summing to 3.3 min.", "Together these used 2.9 vCPU-hours."]}}